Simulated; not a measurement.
{"formula": "CuInZrSe2S", "space_group": "Cmcm", "property": "band gap under pressure", "method": {"name": "r²SCAN, from cells of slightly less and more volume with the shape and atoms relaxed, at 0 K", "program": "dft", "known_error": "In our tests of r²SCAN on nine mostly stiff crystals without moments, the gap's dE/d ln V was on average 1.0 eV from the measured one and its dE/dP 7 meV per GPa, though a soft crystal's error per GPa can be many times that."}, "notes": ["The remaining notes are on the crystal's structure and ground state.", "r²SCAN puts Cu's and Ag's filled d levels too high, so such a compound's gap is typically 0.6 to 1.1 eV too narrow, and can close."], "values": {"gap_slope_with_pressure_meV_per_GPa": -153, "gap_slope_with_log_volume_eV": 5.94, "least_direct_gap_slope_with_log_volume_eV": 5.94, "hydrostatic_bulk_modulus_GPa": 38.8}, "structure": {"cell": {"a": 3.806, "b": 14.279, "c": 9.879}, "sites": [["Cu", "4c", 0, 0.4661, 0.25], ["In", "4c", 0, 0.7334, 0.25], ["Zr", "4a", 0, 0, 0], ["Se", "8f", 0, 0.3688, 0.0506], ["S", "4c", 0, 0.0593, 0.25]], "relaxed_in": "r²SCAN", "starting_structure": "a calculated one from the Open Quantum Materials Database"}, "ground_state": {"method": "r²SCAN", "program": "dft", "energy_above_hull_meV_per_atom": 48, "band_gap_eV": 0.42, "magnetic_order": "none"}, "notes_on_the_results": {"notes": ["With 2% less and more volume (steps of 0.02 in ln V), and the shape and atoms relaxed, the pressure changes by +0.82 and −0.73 GPa, which is a bulk modulus of 38.8 GPa. Each 1% of volume changes a by 0.24%, b by 0.56% and c by 0.20%.", "The r²SCAN gap changes by −122 meV when squeezed and by +116 meV when stretched, so dE/d ln V is 5.94 eV and dE/dP is −152.9 meV per GPa.", "The gap stays direct, so the least direct gap has nearly the same slope."]}, "run_times": {"this_property": ["r²SCAN relaxation in a fixed cell, 6 runs (12 atoms, 144 k-points): from 10 s (1 step) to 22 s (5 steps) on 16 vCPUs (AMD EPYC), summing to 98 s.", "r²SCAN single point with band energies, 3 runs (12 atoms, 96 k-points, bands at 26 k-points): 20 to 32 s each on 4 vCPUs (AMD EPYC), summing to 84 s.", "Together these used 32 vCPU-minutes."]}}